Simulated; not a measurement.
{"formula": "CaWN3", "space_group": "C2/m", "property": "elastic stiffness", "method": {"name": "r²SCAN, from the stresses under strains of about 1% with the atoms relaxed, at 0 K", "program": "dft", "known_error": "In our tests of r²SCAN on semiconductors and insulators without moments, the bulk modulus was typically 6% from the measured one (167 crystals), and the shear modulus 4%, mostly too high (57)."}, "notes": ["The constants are the independent ones, in Voigt's notation, with x along a and y in the plane of a and b.", "The first three moduli are a polycrystal's, as Hill's means of Reuss's and Voigt's bounds, and they give the sound speeds and the Debye temperature. The hydrostatic bulk modulus is a single crystal's, in the limit of zero pressure. The minimum conductivity is Cahill's estimate of what vibrations alone would carry in the same solid fully disordered, at high temperature, and isn't the crystal's.", "An elastically stable crystal can still have unstable vibrations.", "The values leave out spin–orbit coupling."], "structure": {"cell": {"a": 14.426, "b": 3.618, "c": 5.778, "beta": 106.27}, "sites": [["Ca", "4i", 0.0897, 0, 0.291], ["W", "4i", 0.343, 0, 0.1253], ["N", "4i", 0.1918, 0, 0.0214], ["N", "4i", 0.3703, 0, 0.4443], ["N", "4i", 0.4656, 0, 0.0564]], "relaxed_in": "r²SCAN", "starting_structure": "a calculated one from the Materials Project"}, "values": {"bulk_modulus_GPa": 125, "shear_modulus_GPa": 43.3, "young_modulus_GPa": 116, "poisson_ratio": 0.34, "elastically_stable": true, "elastic_constants_GPa": {"C11": 192, "C12": 95.9, "C13": 86.1, "C22": 217, "C23": 90.6, "C33": 179, "C44": 55.1, "C55": 51.0, "C66": 24.0, "C15": 6.1, "C25": -2.6, "C35": 12.6, "C46": 12.3}, "density_g_per_cm3": 6.1, "hydrostatic_bulk_modulus_GPa": 124, "bulk_modulus_bounds_GPa": [124, 126], "shear_modulus_bounds_GPa": [39.5, 47.1], "universal_anisotropy_index": 0.98, "bulk_over_shear_modulus": 2.89, "young_moduli_along_x_y_z_GPa": [134, 152, 124], "linear_compressibilities_along_x_y_z_per_TPa": [2.76, 1.98, 3.33], "longitudinal_sound_speed_km_per_s": 5.47, "transverse_sound_speed_km_per_s": 2.66, "mean_sound_speed_km_per_s": 2.99, "debye_temperature_K": 366, "minimum_lattice_thermal_conductivity_W_per_m_K": 1.0}, "ground_state": {"method": "r²SCAN", "program": "dft", "energy_above_hull_meV_per_atom": 103, "magnetic_order": "none"}, "notes_on_the_results": {"notes": ["The remaining notes are on the crystal's structure and ground state.", "Another structure of this formula, one built by analogy with a form of SrWN₃, in space group P1, lies 15 meV per atom below the crystal.", "At its size, the gap in r²SCAN is typically 20 to 40% too narrow, by our tests, and can be under half the real one."]}, "run_times": {"this_property": ["r²SCAN relaxation in a fixed cell for the elastic constants, 9 runs (10 atoms, 405 k-points): from 11 s (1 step) to 31 s (6 steps) on 16 vCPUs (AMD EPYC), summing to 3.5 min.", "r²SCAN single point for the elastic constants (10 atoms, 405 k-points): 15 s on 4 vCPUs (AMD EPYC).", "Together these used 57 vCPU-minutes."]}}